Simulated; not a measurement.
{"series": "Films of Pd2In3 (space group P-3m1) with diffuse faces", "what_changes": "the face and the current's direction", "about": "These values are gathered from the members' own records, and the series may have further members that aren't given here. A pair of members is compared in the methods that have both. The methods disagree on it if two put it in opposite orders, each by more than any stated margin, and it's otherwise too close to tell if one is within that margin. Signs are counted likewise. A percentage is null where the mean size is within the margin. Agreement between methods doesn't show that they're right.", "quantities": [{"quantity": "the resistivity at 10 nm and 295 K, in µΩ cm", "methods_and_checks": ["Plane-wave PAW DFT, on perfect crystals, each at its functional's own 0 K lattice. Each film or square line is a flawless single crystal at 295 K, with the bulk's bands, and with walls that are assumed to scatter every electron diffusely. Grain boundaries, liners, surface states and confinement are left out, so the narrowest widths only show that model's limit. It's solved in the relaxation-time approximation, in which each state takes the transport time of the nearest patch of the Fermi surface in the bulk's full Boltzmann solution for scattering by phonons. A mean is over 192 evenly spread orientations, as for long grains in series. This model passed its lab check on elemental metals' films. With diffuse faces the main method differed from 16 measured rises in resistivity of thin single-crystal films, of 6 elemental metals and nearly all from one laboratory, by 39% on average (12 too low), where our limit for passing is 50%, and gave about half of the one magnet's. It differed from 12 less certain values by a factor of 1.5 on average. An earlier study of this model missed a stricter limit on more films. Lines are unchecked. No compound has a firm check. The indices count a conventional cell whose a, b and c are 4.56, 4.56 and 5.54 Å."], "members": [{"member": "(0001), with the current along [11-20]", "r²SCAN": 12.6, "PBEsol": 12.6, "RPBE": 15.9, "r²SCAN with spin–orbit coupling": 12.7}, {"member": "(0001), with the current at right angles to [11-20]", "r²SCAN": 12.6, "PBEsol": 12.6, "RPBE": 15.9, "r²SCAN with spin–orbit coupling": 12.7}, {"member": "(10-10), with the current along [-12-10]", "r²SCAN": 15.3, "PBEsol": 15.4, "RPBE": 19.3, "r²SCAN with spin–orbit coupling": 15.4}, {"member": "(10-10), with the current at right angles to [-12-10]", "r²SCAN": 18.9, "PBEsol": 19.2, "RPBE": 26.1, "r²SCAN with spin–orbit coupling": 19.3}, {"member": "(11-20), with the current along [0001]", "r²SCAN": 18.5, "PBEsol": 18.9, "RPBE": 25.8, "r²SCAN with spin–orbit coupling": 18.9}, {"member": "(11-20), with the current at right angles to [0001]", "r²SCAN": 12.8, "PBEsol": 13.1, "RPBE": 17.2, "r²SCAN with spin–orbit coupling": 13.0}, {"member": "(10-11), with the current along [-12-10]", "r²SCAN": 14.3, "PBEsol": 14.3, "RPBE": 17.9, "r²SCAN with spin–orbit coupling": 14.4}, {"member": "(10-11), with the current at right angles to [-12-10]", "r²SCAN": 21.2, "PBEsol": 21.2, "RPBE": 26.5, "r²SCAN with spin–orbit coupling": 21.4}], "agreement": {"margin": 0.2, "all methods": {"on_each_member's_sign": {"agree": 8, "disagree": 0}, "on_each_pair's_order": {"agree": 25, "disagree": 0, "too_close_to_tell": 3}}, "PBEsol against r²SCAN": {"on_each_member's_sign": {"agree": 8, "disagree": 0}, "on_each_pair's_order": {"agree": 25, "disagree": 0, "too_close_to_tell": 3}, "mean_difference": 0.137, "mean_absolute_difference_as_percent_of_the_mean_size": 0.9, "mean_absolute_difference_in_changes_between_members_as_percent_of_their_mean_size": 4.8}, "RPBE against r²SCAN": {"on_each_member's_sign": {"agree": 8, "disagree": 0}, "on_each_pair's_order": {"agree": 25, "disagree": 0, "too_close_to_tell": 3}, "mean_difference": 4.8, "mean_absolute_difference_as_percent_of_the_mean_size": 30.4, "mean_absolute_difference_in_changes_between_members_as_percent_of_their_mean_size": 48.3}, "r²SCAN with spin–orbit coupling against r²SCAN": {"on_each_member's_sign": {"agree": 8, "disagree": 0}, "on_each_pair's_order": {"agree": 25, "disagree": 0, "too_close_to_tell": 3}, "mean_difference": 0.2, "mean_absolute_difference_as_percent_of_the_mean_size": 1.3, "mean_absolute_difference_in_changes_between_members_as_percent_of_their_mean_size": 3.6}}}]}